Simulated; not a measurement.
{"formula": "C14H12F2O8Zn", "space_group": "C2/c", "property": "electric field gradients and quadrupole couplings", "method": {"name": "r²SCAN+rVV10", "program": "dft", "known_error": "In our tests on 74 crystals, 83 quadrupole couplings of various elements lay typically 10% from the measured ones, and within 25% four times in five, though small ones can be far off."}, "notes": ["The gradients are for atoms at rest. Vzz is the tensor's principal value of largest size. A coupling is the size of eQVzz/h, for the isotope's tabulated quadrupole moment Q (Stone, IAEA, INDC(NDS)-0833, 2021). A site's number counts its element's sites in the structure's order.", "Our tests had no ²H. Where water or a CH₃, NH₃ or NH₄ group turns, a measured coupling is an average, and can be far smaller.", "The remaining notes are on the crystal's structure and ground state.", "In a crystal of molecules, the gap in r²SCAN+rVV10 was typically 35 to 45% narrower than by G₀W₀ in our tests."], "caution": "Some of these results are doubtful; see the notes after them.", "structure": {"cell": {"a": 15.206, "b": 5.202, "c": 17.397, "beta": 92.78}, "sites": [["Zn", "4e", 0, 0.0268, 0.25], ["H", "8f", 0.023, 0.2672, 0.5423], ["H", "8f", 0.0662, 0.3632, 0.8338], ["H", "8f", 0.146, 0.1837, 0.8048], ["H", "8f", 0.1656, 0.276, 0.3593], ["H", "8f", 0.1979, 0.2897, 0.2115], ["H", "8f", 0.2238, 0.4052, 0.9554], ["C", "8f", 0.0612, 0.376, 0.1511], ["C", "8f", 0.0905, 0.2567, 0.5647], ["C", "8f", 0.1224, 0.4342, 0.6199], ["C", "8f", 0.1465, 0.0707, 0.5397], ["C", "8f", 0.2109, 0.4198, 0.6469], ["C", "8f", 0.2341, 0.2714, 0.3796], ["C", "8f", 0.2336, 0.0518, 0.5667], ["O", "8f", 0.0189, 0.3764, 0.3678], ["O", "8f", 0.0826, 0.2186, 0.8007], ["O", "8f", 0.0941, 0.2132, 0.201], ["O", "8f", 0.2458, 0.4127, 0.1998], ["F", "8f", 0.1164, 0.1001, 0.9857]], "relaxed_in": "r²SCAN+rVV10", "starting_structure": "a measured one from the Crystallography Open Database"}, "values": {"sites": {"Zn": {"Vzz_1e21_V_per_m2": 5.05, "asymmetry": 0.87, "Vzz_axis": "at 73° to its shortest bond (to O)", "isotope": "67Zn", "quadrupole_coupling_size_MHz": 14.9, "highest_NQR_line_MHz": 4.03}, "H1": {"Vzz_1e21_V_per_m2": 2.85, "asymmetry": 0.05, "isotope": "2H", "quadrupole_coupling_size_MHz": 0.197, "highest_NQR_line_MHz": 0.15}, "H2": {"Vzz_1e21_V_per_m2": 3.13, "asymmetry": 0.17, "isotope": "2H", "quadrupole_coupling_size_MHz": 0.216, "highest_NQR_line_MHz": 0.171}, "H3": {"Vzz_1e21_V_per_m2": 3.38, "asymmetry": 0.13, "isotope": "2H", "quadrupole_coupling_size_MHz": 0.233, "highest_NQR_line_MHz": 0.183}, "H4": {"Vzz_1e21_V_per_m2": 2.78, "asymmetry": 0.08, "isotope": "2H", "quadrupole_coupling_size_MHz": 0.192, "highest_NQR_line_MHz": 0.148}, "H5": {"Vzz_1e21_V_per_m2": 2.78, "asymmetry": 0.18, "isotope": "2H", "quadrupole_coupling_size_MHz": 0.192, "highest_NQR_line_MHz": 0.153}, "H6": {"Vzz_1e21_V_per_m2": 2.84, "asymmetry": 0.06, "isotope": "2H", "quadrupole_coupling_size_MHz": 0.196, "highest_NQR_line_MHz": 0.15}, "C1": {"Vzz_1e21_V_per_m2": 3.64, "asymmetry": 0.54}, "C2": {"Vzz_1e21_V_per_m2": 2.7, "asymmetry": 0.19}, "C3": {"Vzz_1e21_V_per_m2": 1.14, "asymmetry": 0.77}, "C4": {"Vzz_1e21_V_per_m2": 4.35, "asymmetry": 0.88}, "C5": {"Vzz_1e21_V_per_m2": -3.48, "asymmetry": 0.06}, "C6": {"Vzz_1e21_V_per_m2": 2.21, "asymmetry": 0.2}, "C7": {"Vzz_1e21_V_per_m2": 2.77, "asymmetry": 0.15}, "O1": {"Vzz_1e21_V_per_m2": -13.1, "asymmetry": 0.43, "isotope": "17O", "quadrupole_coupling_size_MHz": 8.09, "highest_NQR_line_MHz": 2.35}, "O2": {"Vzz_1e21_V_per_m2": -14.7, "asymmetry": 0.52, "isotope": "17O", "quadrupole_coupling_size_MHz": 9.08, "highest_NQR_line_MHz": 2.6}, "O3": {"Vzz_1e21_V_per_m2": 10.4, "asymmetry": 0.46, "isotope": "17O", "quadrupole_coupling_size_MHz": 6.42, "highest_NQR_line_MHz": 1.85}, "O4": {"Vzz_1e21_V_per_m2": 13.8, "asymmetry": 0.74, "isotope": "17O", "quadrupole_coupling_size_MHz": 8.54, "highest_NQR_line_MHz": 2.36}, "F": {"Vzz_1e21_V_per_m2": 27.5, "asymmetry": 0.13}}}, "ground_state": {"method": "r²SCAN+rVV10", "program": "dft", "energy_above_hull_meV_per_atom": 197, "magnetic_order": "none"}, "notes_on_the_results": {"notes": ["Where the asymmetry is near 1, Vzz's sign and axis say little.", "The remaining notes are on the crystal's structure and ground state.", "Its volume ends 8% smaller than in the measured structure from which it began. The calculation leaves out thermal and zero-point expansion."]}, "run_times": {"this_property": ["r²SCAN+rVV10 single point with electric field gradients (74 atoms, 80 k-points): 60 s on 16 vCPUs (Intel Xeon)."]}}